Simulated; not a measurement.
{"formula": "Sc3SiSe", "space_group": "P2_1/m", "property": "plasma frequency and Fermi velocity", "method": {"name": "r²SCAN", "program": "The DFT code and BoltzTraP2 26.3.1", "known_error": "In our tests on 28 metals, its plasma frequencies missed the measured ones by 13% in the median and were mostly too high, most of all in the magnets Fe and FeSn, at 1.7 and 2.6 times the measured."}, "notes": ["BoltzTraP2 interpolated the bands from 1925 irreducible k-points. The sums over the Fermi surface are at 300 K, without spin–orbit coupling. The plasma frequency is Drude's, unscreened. All electrons are taken to have one mean free path λ, which isn't calculated. Correlations that make electrons heavier are left out.", "These are the figures of the magnetic order that is given, and can change much with that order."], "caution": "The crystal's structure or ground state is in some doubt; see the notes after the results.", "structure": {"cell": {"a": 7.624, "b": 3.786, "c": 7.644, "beta": 95.09}, "sites": [["Sc", "2e", 0.1085, 0.25, 0.371], ["Sc", "2e", 0.6176, 0.25, 0.3311], ["Sc", "2e", 0.8444, 0.25, 0.9878], ["Si", "2e", 0.1364, 0.25, 0.7488], ["Se", "2e", 0.6397, 0.25, 0.6826]], "relaxed_in": "r²SCAN", "starting_structure": "a calculated one from the Alexandria database"}, "values": {"plasma_frequency_eV": 2.1, "rms_fermi_velocity_1e5_m_per_s": 2.15, "resistivity_times_mean_free_path_1e-16_ohm_m2": 26.1, "lowest_plasma_frequency_eV": 1.98, "highest_plasma_frequency_eV": 2.19, "resistivity_times_mean_free_path_along_best_axis_1e-16_ohm_m2": 23.9, "resistivity_times_mean_free_path_along_worst_axis_1e-16_ohm_m2": 29.3, "spin_polarisation_of_current_percent": 1}, "ground_state": {"method": "r²SCAN", "program": "dft", "energy_above_hull_meV_per_atom": 102, "magnetic_order": "ferromagnetic", "kind_of_order_is_decided_in_this_method": false}, "notes_on_the_results": {"notes": ["The plasma frequency is 2.19 eV at 20° from [101], 2.13 along b and 1.98 at 20° from [10−1], with a root mean square of 2.10.", "The resistivity times λ is 23.9 × 10⁻¹⁶ Ω m² at 20° from [101], 25.7 along b and 29.3 at 20° from [10−1], with a harmonic mean of 26.1.", "The mean plasma frequency is 1.49 eV for the majority spin and 1.47 eV for the minority spin, which add in squares. In these sums the two spins have 0.26 and 0.54 states per eV and atom, with root-mean-square velocities of 2.68 and 1.84 × 10⁵ m/s. With one relaxation time, the current's spin polarisation is 1%, in favour of the majority spin.", "The remaining notes are on the crystal's structure and ground state.", "The magnetic order is undecided, since the lowest states are too close to rank with confidence. DFT often gives a metal weak moments that the real one lacks, so this one's may not be real."]}, "run_times": {"this_property": ["r²SCAN single point with band energies, 8 runs (10 atoms, 400 k-points, spin-polarised): from 41 s (bands at 320 k-points) to 81 s (bands at 962 k-points) on 16 vCPUs (AMD EPYC), summing to 7.8 min.", "BoltzTraP2, band interpolation and Boltzmann transport, 4 runs (10 atoms): from 5 s (12 bands, 100 irreducible k-points) to 17 s (13 bands, 1,925 irreducible k-points) on 4 vCPUs, summing to 35 s.", "Together these used 2.1 vCPU-hours."]}}